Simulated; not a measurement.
{"formula": "ScHf3S6", "space_group": "C2/m", "property": "Bader charges", "method": {"name": "r²SCAN, with Bader's analysis of the density", "program": "our DFT code", "known_error": "In our tests on over 100 crystals, our DFT code's and VASP's mean charges of an element differed by 0.01 e in the median, and by about 0.3 e at most, in perchlorates, where our DFT code's match a calculation with all the electrons."}, "notes": ["A Bader charge is not an oxidation state: in a salt it's usually smaller, and in an alloy it also counts how the atoms share the space.", "Our own script averages the atoms' charges, and gives any maximum of the density on a bond between two like atoms of a non-metal or metalloid to those atoms.", "Electrons between the atoms, as in an electride, count as an atom's unless the density has a maximum there.", "The values leave out spin–orbit coupling."], "values": {"mean_charges_e": {"Sc": 1.73, "Hf": 2.04, "S": -1.31}, "mean_basin_volumes_Å3": {"Sc": 10.1, "Hf": 12.7, "S": 25.3}}, "structure": {"cell": {"a": 6.294, "b": 10.787, "c": 6.261, "beta": 109.59}, "sites": [["Sc", "2a", 0, 0, 0], ["Hf", "2d", 0, 0.5, 0.5], ["Hf", "4g", 0, 0.328, 0], ["S", "4i", 0.2533, 0, 0.7522], ["S", "8j", 0.2474, 0.3322, 0.7434]], "relaxed_in": "r²SCAN", "starting_structure": "a calculated one, made by putting other elements into a structure from the Materials Project or the Crystallography Open Database and relaxing it with the learned potential PET-OMat"}, "ground_state": {"method": "r²SCAN", "program": "our DFT code", "energy_above_hull_meV_per_atom": 16, "magnetic_order": "none"}, "run_times": {"this_property": ["Our DFT code, r²SCAN single point with Bader charges (10 atoms, 8×8×8 k-mesh): 17 s on 16 vCPUs (AMD EPYC)."]}}